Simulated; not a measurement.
{"formula": "RbYbS2", "space_group": "R-3m", "property": "electronic permittivity and Born charges", "method": {"name": "HSE06 perturbation theory, with the ions held, on the structure from r²SCAN+rVV10, in its magnetic order and averaged over that order's domains", "program": "dft", "known_error": "In our tests of HSE06 on 15 magnetic insulators, beside four in which it gave no value or didn't finish, the electronic permittivity was typically 6% from the measured one, and no crystal's mean error was much over 10%, except in two compounds of Eu, whose values were 20 and 51% too high."}, "notes": ["HSE06, or a U, can also open a gap in a crystal that is really a metal, and an insulator's response then doesn't apply to it.", "The structure's stability wasn't tested in HSE06.", "The remaining notes are on the crystal's structure and ground state.", "r²SCAN binds trivalent Yb too weakly, by about 0.6 eV for each Yb atom beyond its usual error, and divalent YbCl₂ by 0.4, in our tests against measurement. It also puts Yb's filled 4f levels too high, which narrows the gap of a compound of divalent Yb or closes it.", "r²SCAN+rVV10 can give a metal moments that are too large, or that the real one lacks, and can choose the wrong order."], "caution": "Some of these results are doubtful; see the notes after them.", "values": {"electronic_permittivity": null, "refractive_index": null, "principal_refractive_indices": null, "birefringence": null, "reflectance_below_the_gap": null, "electronic_polarisability_Å3_per_formula_unit": null, "electronic_permittivity_tensor": null, "born_charges_e": null}, "structure": {"cell": {"a": 4.018, "c": 22.567}, "sites": [["Rb", "3a", 0, 0, 0], ["Yb", "3b", 0, 0, 0.5], ["S", "6c", 0, 0, 0.2298]], "relaxed_in": "r²SCAN+rVV10", "starting_structure": "a measured one from the Crystallography Open Database"}, "ground_state": {"method": "r²SCAN+rVV10", "program": "dft", "energy_above_hull_meV_per_atom": 1, "magnetic_order": "antiferromagnetic"}, "notes_on_the_results": {"notes": ["The numbers that follow are only as calculated, and are too unsure to count as results. The response to a field didn't converge with the k-points of our usual mesh, and a run on a finer one gave no result.", "Electronic permittivity ε∞, with the ions held: 4.64 in the plane of a and b and 3.82 along c, with a mean of 4.37. Well below the gap and above the vibrations, the mean gives a refractive index of 2.090, and the birefringence is 0.201, with the lower index for a field along c.", "Born charges in e, as means over directions: Rb +1.30 (principal values +1.04, +1.04 and +1.82), Yb +3.34 (principal values +1.81, +4.10 and +4.10), S −2.32 (principal values −2.57, −2.57 and −1.82).", "The crystal has no gap in r²SCAN+rVV10, and a separate run found one of 2.25 eV in HSE06. That gap is without spin–orbit coupling, which could narrow or close it.", "Where the gap without exact exchange is narrow or closed, as it is here, HSE06's electronic permittivity can be far off.", "The remaining notes are on the crystal's structure and ground state.", "With an open 4f shell on Yb, the crystal may really have a gap: in our tests r²SCAN left none in NaYbS₂, to which HSE06 gave 2.2 eV."]}, "run_times": {"this_property": ["HSE06 single point (16 atoms, 24 k-points, spin-polarised): 14 min on 16 vCPUs (Intel Xeon).", "HSE06 DFPT permittivity and Born charges with their ground state (16 atoms, 24 k-points, spin-polarised): 54 min on 32 vCPUs (AMD EPYC).", "PBEsol+U single point, 4 runs (16 atoms, spin-polarised): from 11 s (16 k-points, light settings) to 49 s (24 k-points) on 4 vCPUs (Intel Xeon), summing to 1.8 min.", "PBEsol+U single point (16 atoms, 210 k-points, spin-polarised): 51 s on 16 vCPUs (Intel Xeon).", "PBEsol+U search for the lowest filling of the orbitals, 2 runs (16 atoms, 6 k-points, spin-polarised, light settings): 36 s to 3.3 min each on 4 vCPUs (Intel Xeon).", "PBEsol+U single point with band energies (16 atoms, 210 k-points, bands at 179 k-points, spin-polarised): 2.9 min on 16 vCPUs (Intel Xeon).", "HSE06 DFPT permittivity and Born charges with their ground state, unfinished (16 atoms, 72 k-points, spin-polarised): 10 h on 32 vCPUs (AMD EPYC).", "Together these used 354 vCPU-hours."]}}